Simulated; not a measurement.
{"title": "On CaF₂(111), AlCl(CH₃)₂ hands one Cl to one Ca atom, and leaves with one of the surface's halogen atoms", "sort": "barrier of a ligand exchange", "process": "A model of a step in thermal atomic layer etching. Materials and reagents are varied systematically, so this pair needn't be a known or workable etch.", "equation": "F* + AlCl(CH₃)₂ → Cl* + AlF(CH₃)₂", "notation": "A star marks what is bound to the surface. Each gas is the one written molecule, though some would condense or form dimers, as those of Al and Ga do strongly.", "surface": "CaF₂(111). The reacting atom is one of the top Ca atoms, chosen for its low coordination. It starts with 7 F as neighbours, of which no F is terminal. Only paths that hand the ligand to that atom were searched.", "series": [{"series": "On fluorides and fluorinated surfaces, AlCl(CH₃)₂ hands one Cl to a metal atom, and leaves with one of the surface's halogen atoms", "what_changes": "the surface", "here": "CaF₂(111)"}, {"series": "On the (111) face of a fluorite difluoride, AlCl(CH₃)₂ hands one Cl to a metal atom, and leaves with one of the surface's halogen atoms", "what_changes": "the compound", "here": "CaF₂"}, {"series": "On CaF₂(111), a reagent hands one Cl to one Ca atom, and leaves with one of the surface's halogen atoms", "what_changes": "the reagent", "here": "AlCl(CH₃)₂"}, {"series": "On CaF₂(111), a compound of Al hands one Cl to one Ca atom, and leaves with one of the surface's halogen atoms", "what_changes": "the ligands that stay", "here": "AlCl(CH₃)₂"}, {"series": "On CaF₂(111), Al(CH₃)₂L hands one L to one Ca atom, and leaves with one of the surface's halogen atoms", "what_changes": "the ligand L", "here": "Cl"}, {"series": "On CaF₂(111), AlCl(CH₃)₂ hands one Cl after another to one Ca atom", "what_changes": "the number that the atom has already", "here": 0}], "method": {"slab": "The slab was cut from the crystal, at r²SCAN+rVV10's lattice, as a stoichiometric and nonpolar one whose ending the learned potential PET-MAD chose. Both its sides were relaxed in r²SCAN+rVV10 before its lowest atoms were held. For this record DFT relaxed all but the 24 held atoms of the slab's 108 (Ca₃₆F₇₂), in a periodic cell of 13.27 by 13.27 Å at 60° (1.52 nm²) that is 25 Å high.", "dft": "Plane-wave PAW DFT, with a cutoff of 570 eV (around which the plane waves fade out), the Γ point alone, Gaussian smearing of 0.02 eV and a dipole correction. Each gas is one molecule in a box, at the same cutoff. Structures were converged on r²SCAN+rVV10's own forces, to 0.03 eV/Å unless a doubt says otherwise, by our optimiser, in which a learned potential only chooses the next point. Each energy is then a single point with a search for lower electronic states, magnetic ones included. The values in HSE06-D3(BJ), rev-vdW-DF2, RPBE and ωB97M-V are such single points on r²SCAN+rVV10's structures, and not those methods' own minima or saddles. RPBE has no dispersion term, so can put a state that dispersion binds, as it does a large adsorbed molecule, far too high.", "search": "Paths were searched with the potential PET-MAD (PET-MAD-S 1.6, learned from r²SCAN without spin), with D3(BJ) added. From 16 choices of reacting atoms it relaxed 220 poses with the bonds half made, tried to climb from 38 of them to saddles, and drove the bonds from 20 other starts, and found 20 paths, repeats included. The choices were of these sorts: Al goes to a bridging F of the same Ca atom; Al goes to a bridging F that isn't bonded to that Ca atom. 3 of the lowest paths were then tried in DFT. The record gives one that runs downhill from the gas if there is one, and otherwise the lowest, preferring those without side reactions. Each saddle has a negative curvature in DFT, and was followed down on both sides. A lower path, or another reaction altogether, may exist. Any barrier between the gas and the path's start wasn't searched for in DFT. Where a path's products lie above its saddle, it was ranked mostly by their energy in the potential. The potential also searched for deeper bound states, from about 30 starts in which the ligand had already passed. By the potential, none was deep enough for its rise to the products to exceed the path's largest.", "zero_point_terms": "They are harmonic, from the vibrations of 14 atoms at and around the reacting bonds, with all the others held.", "warnings": "The optimiser's points go through the program's interface for dynamics, which can warn of a trajectory's energy whenever the search jumps to an unrelated structure. A real change of electronic state at a given structure shows against its single point, and is then listed as a doubt."}, "known_errors": ["This sort missed our check against the temperatures at which chlorosilanes begin to exchange Cl for F on fluoride powders, which tests only an order. Over 14 cases, the path's highest point over the free reagent in r²SCAN+rVV10 put 16 of 22 like pairs (73%) in the measured order, where the mark was 75% and chance gives 50%. No other reagent or sort of surface was tested. Si(CH₃)₄, which doesn't react, lay above SiCl₄ on 5 of the 5 fluorides that have both values, where the mark was 5 of 6. No single step's measured barrier was found.", "A search with twice the effort and another seed led DFT to a highest saddle or a product over 0.1 eV lower in 8 of 28 repeated cases (by up to 1.19 eV), and to another sort of outcome in 3. On bare oxides alone, it found a lower one in 4 of 7. A finer k-mesh changed 14 cases' energies by 0.003 eV on average (0.4% of their mean size), and by at most 0.01.", "Molecules and crystals passed our check of the changes between like cases, against measured or tabulated enthalpies, which include the vibrations that these energies lack. r²SCAN+rVV10's mean errors, with their shares of the enthalpies' mean size, were 0.17 eV (5%) for 19 sublimations of halides, 0.10 eV (9%) for 13 gaseous dimers and adducts, 0.31 eV (33%) for 9 gas reactions that each exchange two to four F for Cl (half of it from InF₃ alone) and 0.33 eV (35%) for 4 reactions that form gaseous acetylacetonates. In the first two groups its values mostly lie above the enthalpies. On r²SCAN+rVV10's structures the four shares were 4, 8, 50 and 52% in HSE06-D3(BJ); 11, 10, 39 and 46% in rev-vdW-DF2; 43, 42, 41 and 53% in RPBE; 4, 5, 35 and 24% in ωB97M-V.", "Energies are electronic ones, extrapolated to no smearing, with no zero-point, thermal or entropy terms and no spin–orbit coupling. They hold for this slab and coverage, and the slab's size wasn't varied for this case."], "doubts": ["Some of these results are doubtful; see the notes after them."], "reacting_bonds": {"site_and_mechanism": "Al goes to a bridging F of the same Ca atom", "bonds_to_form": ["Cl110–Ca16", "Al109–F86"], "bonds_to_break": ["Al109–Cl110"], "bonds_free_to_break_or_stay": ["F86–Ca16", "F86–Ca22", "F86–Ca31"]}, "outcome": "One saddle was found on the path. The step's largest rise is from the path's end to the products apart.", "values": [{"quantity": "barrier", "definition": "The energy of the saddle less that of the adsorbed complex. The path itself starts 0.22 eV above the latter, and no barrier between those two was calculated.", "eV": {"r²SCAN+rVV10": 0.91, "HSE06-D3(BJ)": 0.93, "rev-vdW-DF2": 0.85, "RPBE": 0.8, "ωB97M-V": 0.9}, "agreement": "The slab's 4 methods with dispersion span 0.08 eV, or 9% of r²SCAN+rVV10's value.", "zero_point_term_to_add_eV": {"r²SCAN+rVV10": 0.0}}, {"quantity": "saddle's energy from the gas", "definition": "The energy of the saddle less that of the reactants apart. It's negative where the saddle lies below the gas's level.", "eV": {"r²SCAN+rVV10": -0.93, "HSE06-D3(BJ)": -0.99, "rev-vdW-DF2": -0.65, "RPBE": 0.2, "ωB97M-V": -0.84}, "agreement": "The slab's 4 methods with dispersion agree on the sign, and span 0.34 eV, or 37% of r²SCAN+rVV10's value. RPBE, without dispersion, has the opposite sign to r²SCAN+rVV10.", "zero_point_term_to_add_eV": {"r²SCAN+rVV10": 0.06}}, {"quantity": "reverse barrier", "definition": "The energy of the saddle less that of the path's end.", "eV": {"r²SCAN+rVV10": 1.38, "HSE06-D3(BJ)": 1.41, "rev-vdW-DF2": 1.28, "RPBE": 1.21, "ωB97M-V": 1.36}, "agreement": "The slab's 4 methods with dispersion span 0.13 eV, or 9% of r²SCAN+rVV10's value.", "zero_point_term_to_add_eV": {"r²SCAN+rVV10": -0.01}}, {"quantity": "largest rise", "definition": "Each method's own largest rise from one state to a later one, between the reactants and the products, among the states that it calculated. In r²SCAN+rVV10 it's from the path's end to the products apart.", "eV": {"r²SCAN+rVV10": 1.9, "HSE06-D3(BJ)": 1.93, "rev-vdW-DF2": 1.58, "RPBE": 0.81, "ωB97M-V": 1.79}, "agreement": "The slab's 4 methods with dispersion span 0.35 eV, or 18% of r²SCAN+rVV10's value.", "zero_point_term_to_add_eV": {"r²SCAN+rVV10": -0.06}}, {"quantity": "adsorption energy", "definition": "The energy of the adsorbed complex less that of the reactants apart. It's negative where the gas binds. That state is a chemically bound adduct, with Al109–F96 formed. Only places near the reacting sites were searched.", "eV": {"r²SCAN+rVV10": -1.84, "HSE06-D3(BJ)": -1.92, "rev-vdW-DF2": -1.5, "RPBE": -0.6, "ωB97M-V": -1.74}, "agreement": "The slab's 4 methods with dispersion agree on the sign, and span 0.42 eV, or 23% of r²SCAN+rVV10's value. RPBE, without dispersion, has the same sign as r²SCAN+rVV10.", "zero_point_term_to_add_eV": {"r²SCAN+rVV10": 0.05}}, {"quantity": "reaction energy", "definition": "The energy of the products apart less that of the reactants apart. It's negative where the step releases energy. The surface after was relaxed from this path's end, and may not be in its lowest form.", "eV": {"r²SCAN+rVV10": -0.41, "HSE06-D3(BJ)": -0.47, "rev-vdW-DF2": -0.35, "RPBE": -0.2, "ωB97M-V": -0.42}, "agreement": "The slab's 4 methods with dispersion agree on the sign, and span 0.12 eV, or 29% of r²SCAN+rVV10's value. RPBE, without dispersion, has the same sign as r²SCAN+rVV10.", "zero_point_term_to_add_eV": {"r²SCAN+rVV10": 0.0}}, {"quantity": "reaction energy before anything leaves", "definition": "The energy of the path's end less that of the reactants apart.", "eV": {"r²SCAN+rVV10": -2.3, "HSE06-D3(BJ)": -2.41, "rev-vdW-DF2": -1.93, "RPBE": -1.01, "ωB97M-V": -2.2}, "agreement": "The slab's 4 methods with dispersion agree on the sign, and span 0.48 eV, or 21% of r²SCAN+rVV10's value. RPBE, without dispersion, has the same sign as r²SCAN+rVV10.", "zero_point_term_to_add_eV": {"r²SCAN+rVV10": 0.06}}, {"quantity": "desorption energy of what leaves", "definition": "The energy of the products apart less that of the path's end. It includes the surface's relaxation afterwards, and no barrier to it was searched for.", "eV": {"r²SCAN+rVV10": 1.9, "HSE06-D3(BJ)": 1.93, "rev-vdW-DF2": 1.58, "RPBE": 0.81, "ωB97M-V": 1.79}, "agreement": "The slab's 4 methods with dispersion agree on the sign, and span 0.35 eV, or 18% of r²SCAN+rVV10's value. RPBE, without dispersion, has the same sign as r²SCAN+rVV10.", "zero_point_term_to_add_eV": {"r²SCAN+rVV10": -0.06}}], "rate_constants": {"about": "log₁₀ of rates in s⁻¹ over one saddle at one site, by harmonic transition-state theory. Each takes its method's energies, and r²SCAN+rVV10's quantum vibrations of the atoms that the zero-point terms cover, with those under 50 cm⁻¹ raised to that. The spread is that of the methods with dispersion. It isn't the whole error, since tunnelling, other paths, anharmonic motion and the other atoms' entropy are left out. None is given where a barrier is too low for the theory, or from a molecule that the method binds by under 3kT. They haven't been checked against measurements, and aren't rates of growth or etching.", "tables": [{"of": "From the gas over the saddle. It's for a free site and an ideal gas at 1 Torr, and holds while adsorbed molecules mostly desorb again. None is given where they would mostly fill the site. The products lie above this saddle, so the whole step can be far slower.", "rates": [{"celsius": 350, "log10_per_second": {"r²SCAN+rVV10": null, "HSE06-D3(BJ)": null, "rev-vdW-DF2": 4.0, "RPBE": -2.8, "ωB97M-V": null}}]}, {"of": "From the adsorbed complex over the saddle. The molecule can desorb instead, so this doesn't rank gases by how readily they react. The products lie above this saddle, so the whole step can be far slower.", "rates": [{"celsius": 150, "log10_per_second": {"r²SCAN+rVV10": 1.7, "HSE06-D3(BJ)": 1.5, "rev-vdW-DF2": 2.4, "RPBE": 3.1, "ωB97M-V": 1.8}, "spread_in_decades": 0.9}, {"celsius": 250, "log10_per_second": {"r²SCAN+rVV10": 3.8, "HSE06-D3(BJ)": 3.6, "rev-vdW-DF2": 4.4, "RPBE": 4.9, "ωB97M-V": 3.9}, "spread_in_decades": 0.8}, {"celsius": 350, "log10_per_second": {"r²SCAN+rVV10": 5.2, "HSE06-D3(BJ)": 5.1, "rev-vdW-DF2": 5.7, "RPBE": 6.1, "ωB97M-V": 5.3}, "spread_in_decades": 0.6}]}, {"of": "Backwards from the path's end over the saddle. The molecule can desorb instead, so this doesn't rank gases by how readily they react.", "rates": [{"celsius": 150, "log10_per_second": {"r²SCAN+rVV10": -3.6, "HSE06-D3(BJ)": -4.0, "rev-vdW-DF2": -2.5, "RPBE": -1.6, "ωB97M-V": -3.4}, "spread_in_decades": 1.5}, {"celsius": 250, "log10_per_second": {"r²SCAN+rVV10": -0.5, "HSE06-D3(BJ)": -0.8, "rev-vdW-DF2": 0.4, "RPBE": 1.2, "ωB97M-V": -0.3}, "spread_in_decades": 1.2}, {"celsius": 350, "log10_per_second": {"r²SCAN+rVV10": 1.7, "HSE06-D3(BJ)": 1.4, "rev-vdW-DF2": 2.4, "RPBE": 3.0, "ωB97M-V": 1.8}, "spread_in_decades": 1.0}]}]}, "notes": ["The potential also found a route to the products apart with no saddle, whose top it puts at -0.5 eV, so the gas may be able to leave without crossing this one.", "The bond Al109–F86 is already made at the path's start, so the reagent is chemically bound there, and any barrier to that bond's forming is unknown."], "states": {"about": "All of these are r²SCAN+rVV10's, unless a key names another method. An atom's number is its place in the cell, and a bonded neighbour is any atom within about 1.3 times the sum of the covalent radii, which at a saddle can be a mere contact. Energies count from the surface before the step, with any arriving gas far away. An imaginary wavenumber is from DFT's curvature along a direction that the optimiser's model gave, so its size is a lower limit. A slab's gap and edges are those of the whole thin slab at its k-points, surface states and underside included, so they aren't the material's own. Where a molecule has no bound empty level, its LUMO is a state of its box. The dipole is the whole cell's, and is positive where its positive end is on top.", "in_order": [{"state": "the surface before the step", "is": "a minimum", "lengths_Å": {"F86–Ca16": 2.35, "F86–Ca22": 2.35, "F86–Ca31": 2.35}, "bonded_neighbours_Å": {"Ca16": "F64 2.33, F84 2.35, F65 2.35, F67 2.35, F96 2.35, F87 2.35, F86 2.35", "Ca22": "F66 2.33, F67 2.35, F63 2.35, F74 2.35, F91 2.35, F86 2.35, F89 2.35", "Ca31": "F68 2.33, F65 2.35, F63 2.35, F83 2.35, F93 2.35, F94 2.35, F86 2.35", "F86": "Ca22 2.35, Ca16 2.35, Ca31 2.35"}, "bader_charges_e": {"Ca16": 1.7, "Ca22": 1.7, "Ca31": 1.7, "F86": -0.86}, "gap_eV": {"r²SCAN+rVV10": 7.54, "HSE06-D3(BJ)": 8.63}, "band_edges_from_the_vacuum_eV": {"r²SCAN+rVV10": {"highest_filled": -8.5, "lowest_empty": -0.96}, "HSE06-D3(BJ)": {"highest_filled": -9.57, "lowest_empty": -0.93}}, "dipole_e_Å": 0.02}, {"state": "the arriving gas", "is": "a molecule of AlC₂H₆Cl", "lengths_Å": {"Al109–Cl110": 2.11}, "bonded_neighbours_Å": {"Al109": "C115 1.94, C111 1.94, Cl110 2.11", "Cl110": "Al109 2.11"}, "bader_charges_e": {"Al109": 2.36, "Cl110": -0.85}, "homo_lumo_gap_eV": {"r²SCAN+rVV10": 5.82, "HSE06-D3(BJ)": 6.49}}, {"state": "the adsorbed complex", "is": "a minimum off the path, the lowest that was found with the gas whole, which may lie at another site", "energy_eV": -1.84, "lengths_Å": {"Al109–Cl110": 2.19, "Al109–F96": 1.8, "Cl110–Ca16": 2.95}, "bonded_neighbours_Å": {"Ca16": "F67 2.30, F87 2.32, F86 2.32, F84 2.37, F65 2.37, F64 2.38, F96 2.63, Cl110 2.95", "F96": "Al109 1.80, Ca36 2.45, Ca33 2.45, Ca16 2.63", "Al109": "F96 1.80, C111 1.96, C115 1.96, Cl110 2.19", "Cl110": "Al109 2.19, Ca16 2.95"}, "bader_charges_e": {"Ca16": 1.69, "F96": -0.91, "Al109": 2.44, "Cl110": -0.85, "sum over the atoms from the gas": 0.04}, "gap_eV": {"r²SCAN+rVV10": 5.33, "HSE06-D3(BJ)": 5.97}, "dipole_e_Å": -0.31, "other_bonds_since_the_reactants": "F96–Al109 formed"}, {"state": "the path's start", "is": "a minimum", "energy_eV": -1.61, "lengths_Å": {"Cl110–Ca16": 2.91, "Al109–F86": 1.72, "Al109–Cl110": 2.34, "F86–Ca16": 4.61, "F86–Ca22": 4.71, "F86–Ca31": 2.27}, "other_bonds_since_the_reactants": "Ca22–Cl110 formed"}, {"state": "the saddle", "is": "a saddle", "energy_eV": -0.93, "lengths_Å": {"Cl110–Ca16": 3.89, "Al109–F86": 1.74, "Al109–Cl110": 2.61, "F86–Ca16": 6.98, "F86–Ca22": 6.22, "F86–Ca31": 3.5}, "angles_deg": {"Al109–Cl110–Ca16": 152, "F86–Ca16–Cl110": 25, "Cl110–Al109–F86": 121, "Ca16–F86–Al109": 61, "Ca22–F86–Al109": 46, "Ca31–F86–Al109": 78}, "imaginary_wavenumber_per_cm": 92, "bonded_neighbours_Å": {"Ca16": "F84 2.23, F96 2.28, F87 2.29, F67 2.29, F65 2.30, F64 2.31", "Ca22": "F91 2.27, F63 2.28, F74 2.29, F89 2.31, F67 2.32, F66 2.35, Cl110 3.18", "Ca31": "F94 2.24, F68 2.26, F83 2.27, F65 2.30, F93 2.31, F63 2.39, Cl110 2.71", "F86": "Al109 1.74, Ca30 2.45", "Al109": "F86 1.74, C115 1.95, C111 1.96, Cl110 2.61", "Cl110": "Al109 2.61, Ca31 2.71, Ca22 3.18"}, "bader_charges_e": {"Ca16": 1.69, "Ca22": 1.69, "Ca31": 1.66, "F86": -0.9, "Al109": 2.44, "Cl110": -0.85}, "gap_eV": {"r²SCAN+rVV10": 4.85, "HSE06-D3(BJ)": 5.51}, "dipole_e_Å": -0.47, "other_bonds_since_the_reactants": "Ca30–F86 and Ca35–C111 formed"}, {"state": "the path's end", "is": "a minimum", "energy_eV": -2.3, "lengths_Å": {"Cl110–Ca16": 2.8, "Al109–F86": 1.73, "Al109–Cl110": 4.24, "F86–Ca16": 7.75, "F86–Ca22": 6.74, "F86–Ca31": 4.33}, "bonded_neighbours_Å": {"Ca16": "F84 2.29, F87 2.30, F96 2.32, F65 2.34, F64 2.35, F67 2.36, Cl110 2.80", "Ca22": "F89 2.29, F74 2.31, F91 2.32, F66 2.34, F63 2.36, F67 2.36, Cl110 2.80", "Ca31": "F93 2.29, F65 2.29, F83 2.29, F68 2.31, F94 2.35, F63 2.38, Cl110 2.78", "F86": "Al109 1.73, Ca30 2.29", "Al109": "F86 1.73, F94 1.81, C115 1.95, C111 1.96", "Cl110": "Ca31 2.78, Ca16 2.80, Ca22 2.80"}, "bader_charges_e": {"Ca16": 1.68, "Ca22": 1.68, "Ca31": 1.68, "F86": -0.89, "Al109": 2.48, "Cl110": -0.81}, "gap_eV": {"r²SCAN+rVV10": 5.02, "HSE06-D3(BJ)": 5.66}, "dipole_e_Å": -0.48, "other_bonds_since_the_reactants": "Ca22–Cl110, Ca30–F86, Ca31–Cl110 and F94–Al109 formed, and Ca30–F94 parted"}, {"state": "the surface after the step", "is": "a minimum", "lengths_Å": {"Cl110–Ca16": 2.82}, "bonded_neighbours_Å": {"Ca16": "F84 2.30, F96 2.31, F87 2.32, F64 2.34, F65 2.35, F67 2.36, Cl110 2.82", "Ca22": "F74 2.31, F91 2.32, F89 2.32, F66 2.34, F63 2.35, F67 2.36, Cl110 2.81", "Ca31": "F83 2.31, F94 2.31, F93 2.32, F68 2.34, F63 2.36, F65 2.36, Cl110 2.81", "Cl110": "Ca31 2.81, Ca22 2.81, Ca16 2.82"}, "bader_charges_e": {"Ca16": 1.68, "Ca22": 1.68, "Ca31": 1.68, "Cl110": -0.82}, "gap_eV": {"r²SCAN+rVV10": 6.49, "HSE06-D3(BJ)": 7.15}, "band_edges_from_the_vacuum_eV": {"r²SCAN+rVV10": {"highest_filled": -7.7, "lowest_empty": -1.21}, "HSE06-D3(BJ)": {"highest_filled": -8.34, "lowest_empty": -1.19}}, "dipole_e_Å": -0.22, "other_bonds_since_the_reactants": "Ca22–Cl110 and Ca31–Cl110 formed"}, {"state": "the leaving gas", "is": "a molecule of AlC₂H₆F", "lengths_Å": {"Al109–F86": 1.66}, "bonded_neighbours_Å": {"F86": "Al109 1.66", "Al109": "F86 1.66, C115 1.94, C111 1.94"}, "bader_charges_e": {"F86": -0.89, "Al109": 2.41}, "homo_lumo_gap_eV": {"r²SCAN+rVV10": 6.15, "HSE06-D3(BJ)": 6.69}}]}, "structures": {"about": "Positions in Å of the reacting groups and the atoms that hold them, with the vacuum along +z. The minima and saddles are r²SCAN+rVV10's. The slab is periodic in its plane, so two bonded atoms may be printed a cell apart.", "the path's start": "Ca16 10.04 9.69 13.05; Ca22 10.05 5.62 13.03; Ca30 3.27 5.73 13.03; Ca31 6.43 7.67 13.13; Ca35 6.64 3.85 13.09; F63 7.83 5.91 12.41; F64 9.96 9.61 10.73; F65 7.83 9.41 12.40; F66 9.96 5.71 10.72; F67 10.96 7.66 12.29; F68 6.59 7.66 10.74; F74 11.10 3.77 12.23; F83 4.33 7.66 12.25; F84 11.09 11.54 12.24; F86 6.57 7.76 15.39; F87 12.20 9.61 13.81; F89 12.21 5.70 13.80; F91 8.89 3.78 13.77; F93 5.43 9.67 13.72; F94 5.44 5.68 13.75; F96 8.87 11.52 13.81; Al109 7.75 7.12 16.47; Cl110 9.51 7.60 15.00; C111 7.58 5.17 16.56; H112 7.90 4.77 17.52; H113 6.53 4.89 16.43; H114 8.16 4.65 15.79; C115 8.02 8.25 18.03; H116 7.18 8.19 18.72; H117 8.91 7.96 18.59; H118 8.14 9.31 17.76", "the saddle": "Ca16 10.02 9.74 13.01; Ca22 9.97 5.60 13.06; Ca30 3.32 5.79 13.24; Ca31 6.50 7.69 12.91; Ca35 6.66 3.78 13.06; F63 7.88 5.87 12.21; F64 9.98 9.60 10.71; F65 7.85 9.46 12.32; F66 10.02 5.71 10.70; F67 10.81 7.67 12.43; F68 6.59 7.68 10.65; F74 11.09 3.78 12.25; F83 4.33 7.68 12.25; F84 11.07 11.53 12.22; F86 4.28 6.54 15.36; F87 12.16 9.61 13.82; F89 12.15 5.72 13.82; F91 8.87 3.75 13.79; F93 5.50 9.60 13.76; F94 5.66 5.71 13.55; F96 8.85 11.52 13.82; Al109 5.81 6.16 16.08; Cl110 8.03 7.11 15.07; C111 6.23 4.24 16.10; H112 6.24 3.87 17.13; H113 5.50 3.62 15.57; H114 7.23 4.02 15.71; C115 5.97 7.30 17.65; H116 5.15 7.10 18.35; H117 6.91 7.15 18.18; H118 5.91 8.36 17.39", "the path's end": "Ca16 10.01 9.68 13.05; Ca22 9.99 5.66 13.05; Ca30 3.14 5.74 13.14; Ca31 6.61 7.74 13.03; Ca35 6.71 3.78 13.07; F63 7.77 5.80 12.28; F64 9.97 9.61 10.70; F65 7.80 9.54 12.27; F66 9.96 5.72 10.71; F67 10.97 7.67 12.27; F68 6.62 7.68 10.72; F74 11.06 3.78 12.23; F83 4.43 7.55 12.35; F84 11.08 11.53 12.23; F86 3.66 5.59 15.36; F87 12.18 9.61 13.81; F89 12.15 5.71 13.80; F91 8.88 3.78 13.82; F93 5.51 9.61 13.78; F94 5.85 5.79 14.09; F96 8.86 11.54 13.81; Al109 5.32 5.70 15.82; Cl110 8.88 7.68 14.65; C111 6.09 4.00 16.41; H112 5.94 3.85 17.49; H113 5.66 3.11 15.93; H114 7.17 3.96 16.26; C115 5.70 7.42 16.65; H116 5.09 7.55 17.55; H117 6.75 7.52 16.96; H118 5.48 8.28 16.01"}, "notes_on_the_results": {"doubts": ["DFT also converged a saddle 0.59 eV lower, on a proposed path that it didn't follow. That may belong to only a part of the step or lead to a poorer product, or the barrier may be that much lower."]}, "run_times": ["search for a molecule's low forms with the learned potential OrbMol-v2, 2 runs (10 atoms): 18 to 21 s each on 8 vCPUs (AMD EPYC).", "search for the step's paths with the learned potential PET-MAD and D3(BJ) (118 atoms): 4,501 s on 16 vCPUs (AMD EPYC).", "r²SCAN+rVV10 relaxation, with the learned potential PET-MAD choosing the steps, 7 runs (108 to 118 atoms): 29 to 382 s each on 16 vCPUs (AMD EPYC, Intel Xeon).", "r²SCAN+rVV10 single point, with a search for lower electronic states, 10 runs (108 to 118 atoms): 55 to 184 s each on 16 vCPUs (AMD EPYC, Intel Xeon).", "r²SCAN+rVV10 relaxation of a molecule in the DFT code, with the learned potential PET-MAD choosing the steps, 3 runs (10 atoms): 19 to 45 s each on 8 vCPUs (AMD EPYC).", "r²SCAN+rVV10 single point of a molecule in the DFT code, with a search for lower electronic states, 5 runs (10 atoms): 26 to 54 s each on 8 vCPUs (AMD EPYC).", "r²SCAN+rVV10 search for saddles and their ends in the DFT code, with the learned potential PET-MAD choosing the steps (118 atoms): 878 s on 16 vCPUs (AMD EPYC).", "rev-vdW-DF2 single point of a molecule in the DFT code, with a search for lower electronic states, 4 runs (10 atoms): 18 to 65 s each on 8 vCPUs (AMD EPYC, Intel Xeon).", "RPBE single point of a molecule in the DFT code, with a search for lower electronic states, 4 runs (10 atoms): 11 to 16 s each on 8 vCPUs (AMD EPYC).", "HSE06-D3(BJ) single point of a molecule in the DFT code, with a search for lower electronic states, 4 runs (10 atoms): 29 to 41 s each on 8 vCPUs (AMD EPYC).", "ωB97M-V single point of a molecule in the DFT code, with a search for lower electronic states, 2 runs (10 atoms): 50 to 185 s each on 8 vCPUs (AMD EPYC).", "rev-vdW-DF2 single point, with a search for lower electronic states, 3 runs (108 atoms): 33 to 65 s each on 16 vCPUs (AMD EPYC).", "RPBE single point, with a search for lower electronic states, 3 runs (108 atoms): 27 to 44 s each on 16 vCPUs (AMD EPYC, Intel Xeon).", "HSE06-D3(BJ) single point, with a search for lower electronic states (108 atoms): 25 s on one H200.", "ωB97M-V single point, with a search for lower electronic states, 2 runs (108 atoms): 35 to 44 s each on one H200.", "rev-vdW-DF2 single points on 4 structures in the DFT code, with a search for lower electronic states (118 atoms): 667 s on 16 vCPUs (AMD EPYC).", "RPBE single points on 4 structures in the DFT code, with a search for lower electronic states (118 atoms): 183 s on 16 vCPUs (AMD EPYC).", "HSE06-D3(BJ) single points on 4 structures in the DFT code, with a search for lower electronic states (118 atoms): 60 s on one H100.", "ωB97M-V single points on 4 structures in the DFT code, with a search for lower electronic states (118 atoms): 167 s on one H100.", "r²SCAN+rVV10 force constants by finite differences in the DFT code, 5 runs (108 to 118 atoms): 171 to 3,547 s each on 16 vCPUs (AMD EPYC, Intel Xeon).", "r²SCAN+rVV10 force constants by finite differences in the DFT code, 2 runs (10 atoms): 241 to 418 s each on 8 vCPUs (AMD EPYC).", "search for bound states with the learned potential PET-MAD and D3(BJ) (118 atoms): 333 s on 16 vCPUs (AMD EPYC).", "HSE06-D3(BJ) single point, with a search for lower electronic states (108 atoms): 13 s on one H100.", "search for low forms with the learned potential PET-MAD and D3(BJ) (108 atoms): 1,207 s on 16 vCPUs (Intel Xeon).", "HSE06-D3(BJ) single point, with a search for lower electronic states (108 atoms): 501 s on 16 vCPUs (Intel Xeon).", "ωB97M-V single point, with a search for lower electronic states (108 atoms): 1,072 s on 16 vCPUs (AMD EPYC).", "r²SCAN+rVV10 relaxation of a molecule in the DFT code, with the learned potential OrbMol-v2 choosing the steps, 2 runs (10 atoms): 19 to 28 s each on 16 vCPUs (AMD EPYC).", "a run of the DFT code that needed more memory, 2 runs (10 atoms): 33 to 49 s each on 8 vCPUs (AMD EPYC).", "ωB97M-V single point of a molecule in the DFT code, with a search for lower electronic states, 2 runs (10 atoms): 17 to 19 s each on one H200."]}